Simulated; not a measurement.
{"formula": "Sr2NiIrIn4", "space_group": "Amm2", "property": "orbital make-up of the electronic states", "method": {"name": "r²SCAN, with Löwdin's projections of the states", "program": "our DFT code", "known_error": "In our tests on 61 crystals, our DFT code and VASP agreed within 0.05 eV on a centre and 1 point on a share nine times in ten, but another choice of orbitals often changes a share by 10 to 60% of itself, and typically moves a centre by 0.1 eV, or by 0.3 for an early metal's d and 0.7 for a metal's p."}, "notes": ["Our DFT code projects the states on free atoms' orbitals, made orthogonal by Löwdin's method, and our own script averages over energy, so counts and shares are approximate.", "A shell's centre is the mean energy of the middle 80% of its filled states, over all its element's atoms, and its marks are the means around their 10% and 90% points. Its count includes its share of the bonds, so a formally empty shell has one too.", "Energies are from the Fermi level, and states are counted down to −12 eV, or −17 for In 5s and In 5p. A shell may have gaps between its marks, so its centre is a mean and needn't be a level. Weight in a distant band can pull a mark far out, and the centre too.", "Densities of states are of both spins, and are converged to about 5%, except beside narrow peaks and in dips. Those at the Fermi level are averaged over about 0.1 eV, so beside a steep edge they take in its tail.", "The rest of the states lies in shells that aren't named, such as most elements' outer s, or in no orbital, as between the atoms. Most metals' empty p shells aren't projected on, so their neighbours' counts and shares take in part of that weight.", "The empty d shell of Sr is projected on for the shares, and not for the counts.", "The d shell of Sr is wide enough to take in part of the neighbours' states, so its weight at the Fermi level can be too high.", "These states are calculated without spin–orbit coupling, which would split In 5p and Ir 5d."], "values": {"filled_shells": {"Ni 3d": {"electrons_per_atom": 9.0, "centre_eV": -1.45, "lower_mark_eV": -2.2, "upper_mark_eV": -0.8}, "Ir 5d": {"electrons_per_atom": 8.3, "centre_eV": -2.11, "lower_mark_eV": -3.6, "upper_mark_eV": -0.9}, "In 5s": {"electrons_per_atom": 1.3, "centre_eV": -5.63, "lower_mark_eV": -8.0, "upper_mark_eV": -1.9}, "In 5p": {"electrons_per_atom": 2.3, "centre_eV": -2.61, "lower_mark_eV": -6.2, "upper_mark_eV": -0.4}}, "states_at_the_fermi_level_per_eV_per_atom": 0.47, "mean_states_per_eV_per_atom_in_ranges_from_the_fermi_level": {"−1.5 to 0 eV": 0.91, "−0.3 to 0 eV": 0.51, "0 to 0.3 eV": 0.43, "0 to 1.5 eV": 0.39}, "shares_at_the_fermi_level_percent": {"In 5p": 44, "Sr 4d": 18, "Ir 5d": 15, "Ni 3d": 11, "In 5s": 5, "the rest": 7}, "states_at_the_fermi_level_per_eV_per_atom_of_its_element": {"Sr 4d": 0.34, "Ni 3d": 0.4, "Ir 5d": 0.56, "In 5s": 0.05, "In 5p": 0.42}}, "structure": {"cell": {"a": 7.841, "b": 4.391, "c": 11.092}, "sites": [["Sr", "2a", 0, 0, 0], ["Sr", "2b", 0.5, 0, 0.1119], ["Ni", "2a", 0, 0, 0.2741], ["Ir", "2b", 0.5, 0, 0.8347], ["In", "4c", 0.1902, 0, 0.7134], ["In", "4c", 0.2993, 0, 0.3935]], "relaxed_in": "r²SCAN", "starting_structure": "a calculated one from the Open Quantum Materials Database"}, "ground_state": {"method": "r²SCAN", "program": "our DFT code", "energy_above_hull_meV_per_atom": 31, "magnetic_order": "none"}, "notes_on_the_results": {"notes": ["Within 1.5 eV of the Fermi level the density of states, per eV and atom and averaged over about 0.1 eV, is highest (2.27) at the lower end of that range. Within 1.5 eV of the Fermi level it is lowest (0.28) at +1.30 eV."]}, "run_times": {"this_property": ["Our DFT code, r²SCAN single point with density of states, 2 runs (8 atoms, 405 k-points, 2,304-point k-mesh for the density of states): 60 to 67 s each on 16 vCPUs (AMD EPYC).", "Of these, the runs added for the analysis of the shells (methods run: r²SCAN) used 16 vCPU-minutes.", "Of these, the runs added for the analysis of the Fermi level (methods run: r²SCAN) used 18 vCPU-minutes.", "A calculation may also rest on runs that weren't added for it."]}}